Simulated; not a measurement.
{"material": "amorphous SiO₂/largely crystalline HfO₂ with an oxide layer of 75% Mg and 25% Ge", "family": "dipole layers between amorphous silica and largely crystalline hafnia", "design": {"dopant": "Ge", "codopant": "Mg", "share": 75}, "added_cations_1e14_per_cm2": {"Ge": 1.81, "Mg": 5.44}, "method": "Learned potentials made this structure. NEP89 quenched the two films, and PET-MAD relaxed them, and then, with every mass set to 25 u, melted the middle of the stack at 5000 K, held it at 3200 K for 4.5 ps, cooled it to 1400 K in 9 ps and then to 100 K, and relaxed it. r²SCAN at 500 eV (PAW, Γ point, dipole correction) then relaxed it for up to 12 steps, towards 0.12 eV/Å. Atoms tagged 0 stayed where the potentials put them, and those tagged 2 moved as one body. The undoped stacks' and crystalline oxides' values were calculated beforehand in the DFT code, with the same PAW files. A threshold shift is the vacuum step of a blank, which is the same stack with a layer of HfO₂, less this stack's.", "check_against_measurements": "This method missed its check: for six elements, differences between mean shifts were 0.32 V off, where 0.25 was allowed and predicting no change gives 0.44. That supports a large change's direction, and not its size. The other quantities are unchecked. No measured shift was compared for Ge.", "limits": "There is no silicon channel, gate metal or fixed charge, and the layer was put at the interface by hand. The potentials have no explicit long-range electrostatics. PET-MAD's energies favour large dipoles more than r²SCAN's do, so it probably exaggerates differences between layers. The slab's free faces can set its gap. The melt's height is fixed by an assumed volume for each oxide, which the added thickness mostly repeats.", "note": "This is one small glass. Its step scatters from glass to glass by 0.6 to 1.2 V, depending on the layer, so only the mean of many is a prediction. A state's shares are as the DFT code divides it among the atoms, and another division would give other shares.", "zero_of_the_shifts": "The blank only adds HfO₂ to HfO₂, which should shift nothing, yet its vacuum step lies 0.26 ± 0.05 V from that of the stack with no layer, for an unknown cause. So the zero of these shifts is unsure by about that much, and those from the blank were mostly more negative than the measured ones.", "threshold_shift_of_all_cells_V": {"mean": -0.305, "standard_error": 0.086, "cells": 127, "mean_from_the_stack_with_no_layer": -0.042}, "r2SCAN": {"vacuum_step_hafnia_less_silica_eV": -0.074, "slab_gap_eV": 3.458, "highest_filled_state_shares": {"O": 0.96, "Si": 0.0, "Hf": 0.04, "Mg": 0.0, "Ge": 0.0}, "lowest_empty_state_shares": {"O": 0.62, "Si": 0.12, "Hf": 0.02, "Mg": 0.04, "Ge": 0.2}, "threshold_shift_V": -0.877, "largest_force_left_eV_per_angstrom": 0.107, "dopants": {"Ge": {"effective_coordination_number": 3.98, "oxygen_bond_angstrom": 1.755, "share_of_its_oxygens_on_Si": 0.75, "share_of_its_oxygens_on_Hf": 0.25}, "Mg": {"effective_coordination_number": 4.11, "oxygen_bond_angstrom": 2.026, "share_of_its_oxygens_on_Si": 0.36, "share_of_its_oxygens_on_Hf": 0.77}}, "Si_O_Si_bridges": 41, "oxygens_on_one_Si": 15, "O_O_bonds": 0}, "structure_from_the_learned_potentials": {"cell_angstrom": [10.5, 10.5, 28.0], "elements": "O O O O Si O O Si O O O Si O O Si O O Si O O O O O O O O O O Si O Si O Si O O Si O Si O O O O Si O Si O O Si O O Si Si Si O O Si O O O O O Si Si O Si Si O Si Si Si O O O O O O O O O O Hf Hf Hf Hf Hf O Hf O O Hf Hf O O O O O O O O Hf O O O Hf Hf O Hf O O Hf Hf O Hf O O Hf O O O O O O Hf O O Hf Hf Hf O O Hf Hf Hf O Hf O O O O O O O O O O O Mg O O O O Mg Mg Ge Mg O O O Mg Ge O Mg", "tags": "010000101011000010001100101101100111011101101010101010001111111000110110212121212221211122121222221122121221111222212111122112112111222211111221111111111111111111", "positions_angstrom": [[1.927, 1.31, 7.563], [6.813, 7.112, 11.794], [3.949, 4.829, 5.791], [0.362, 1.265, 5.442], [1.901, 1.433, 5.93], [4.692, 8.739, 5.307], [8.549, 5.395, 12.095], [2.369, 4.428, 5.921], [9.759, 1.126, 13.908], [0.579, 6.617, 7.365], [2.156, 8.591, 10.96], [9.062, 3.914, 12.649], [9.398, 4.539, 7.142], [5.057, 4.369, 7.992], [8.849, 8.543, 5.987], [2.846, 0.21, 5.415], [0.2, 10.0, 12.059], [0.757, 1.27, 8.679], [10.086, 7.746, 5.266], [2.122, 8.178, 5.786], [6.573, 0.382, 11.392], [9.812, 3.371, 17.149], [7.41, 8.107, 5.354], [7.438, 3.297, 8.368], [3.858, 0.863, 11.295], [5.612, 6.641, 6.601], [4.64, 7.928, 9.436], [3.646, 6.505, 11.768], [5.364, 5.053, 6.561], [2.768, 9.758, 16.513], [3.562, 1.218, 12.878], [6.166, 9.104, 7.425], [8.04, 3.655, 6.891], [2.141, 4.348, 11.27], [0.232, 5.014, 9.497], [8.729, 8.079, 9.211], [9.86, 1.13, 7.874], [0.627, 0.349, 13.411], [1.907, 1.327, 13.068], [0.971, 2.546, 9.618], [2.357, 2.89, 5.368], [7.565, 8.936, 10.04], [7.547, 5.955, 10.893], [6.804, 4.389, 6.08], [0.783, 3.855, 10.505], [1.598, 4.3, 7.377], [1.235, 5.904, 13.136], [5.981, 8.136, 6.118], [5.503, 2.544, 10.011], [1.528, 5.65, 5.167], [5.293, 1.036, 10.557], [9.491, 1.085, 6.287], [6.091, 3.774, 9.152], [8.904, 10.156, 5.835], [3.611, 9.394, 7.613], [0.962, 7.053, 5.848], [10.153, 3.43, 11.572], [10.124, 8.396, 9.997], [8.332, 6.541, 9.603], [1.027, 10.495, 9.595], [6.492, 4.872, 10.314], [6.744, 9.062, 11.49], [2.61, 5.358, 12.466], [8.875, 8.168, 7.561], [4.966, 9.235, 8.504], [0.256, 5.11, 7.88], [4.508, 2.503, 13.092], [1.222, 9.97, 16.171], [3.306, 9.262, 6.014], [0.75, 9.359, 10.665], [5.206, 0.094, 9.267], [8.444, 2.309, 6.067], [2.553, 6.513, 22.771], [2.332, 10.255, 19.158], [2.549, 1.264, 22.774], [5.091, 8.884, 11.832], [6.051, 8.953, 22.83], [6.555, 0.999, 14.341], [4.298, 1.304, 20.82], [5.17, 7.691, 14.544], [9.552, 5.142, 21.3], [4.301, 2.557, 22.404], [0.802, 7.806, 22.402], [5.632, 9.694, 14.476], [7.8, 7.806, 22.401], [0.536, 0.889, 16.616], [1.051, 8.249, 18.926], [9.799, 10.368, 19.229], [7.8, 1.306, 20.819], [0.802, 2.556, 22.403], [9.284, 1.966, 15.907], [2.552, 8.954, 22.833], [0.289, 6.571, 17.981], [0.803, 4.027, 21.014], [0.797, 1.305, 20.818], [2.552, 3.705, 22.831], [9.55, 6.51, 22.772], [7.798, 6.556, 20.817], [6.863, 2.643, 18.259], [6.052, 6.668, 16.069], [6.05, 6.513, 22.772], [9.552, 3.702, 22.825], [2.913, 7.878, 18.667], [2.554, 10.392, 21.305], [6.13, 3.207, 14.141], [6.051, 1.264, 22.774], [6.051, 5.142, 21.301], [5.99, 5.215, 19.186], [9.568, 4.681, 19.256], [7.717, 4.349, 18.513], [4.155, 9.727, 17.984], [7.801, 9.279, 21.014], [6.051, 10.393, 21.304], [9.552, 8.95, 22.825], [6.052, 3.704, 22.829], [6.036, 1.642, 16.729], [4.299, 6.554, 20.815], [9.831, 4.034, 14.102], [4.46, 5.512, 16.764], [8.103, 0.653, 16.899], [8.319, 8.266, 18.219], [4.301, 4.027, 21.014], [4.301, 7.804, 22.402], [7.655, 7.903, 15.499], [4.887, 2.956, 15.712], [7.802, 2.557, 22.402], [9.181, 7.272, 16.804], [7.918, 10.088, 18.591], [4.301, 9.277, 21.015], [2.603, 5.191, 19.11], [0.797, 4.439, 18.136], [4.26, 6.29, 18.629], [9.553, 10.392, 21.302], [0.805, 9.278, 21.015], [2.552, 5.142, 21.302], [7.801, 4.029, 21.013], [6.013, 10.143, 19.177], [9.839, 6.678, 14.865], [4.393, 1.283, 17.873], [7.778, 5.745, 17.033], [7.537, 2.916, 15.613], [9.552, 1.26, 22.775], [0.8, 6.553, 20.817], [3.981, 10.47, 13.813], [6.323, 5.252, 14.336], [3.597, 4.955, 13.657], [3.629, 2.404, 19.196], [5.269, 7.796, 17.629], [1.471, 4.781, 15.923], [7.802, 2.921, 12.747], [0.364, 8.835, 17.023], [0.857, 1.106, 18.725], [3.471, 4.35, 15.564], [0.437, 5.35, 14.622], [5.137, 6.308, 13.181], [0.976, 9.769, 14.565], [5.535, 10.107, 16.383], [7.52, 9.216, 12.948], [7.927, 0.859, 12.939], [3.796, 8.065, 10.958], [1.815, 2.797, 18.534], [8.211, 7.351, 13.695]]}, "structure_after_r2SCAN": {"cell_angstrom": [10.5, 10.5, 28.0], "elements": "O O O O Si O O Si O O O Si O O Si O O Si O O O O O O O O O O Si O Si O Si O O Si O Si O O O O Si O Si O O Si O O Si Si Si O O Si O O O O O Si Si O Si Si O Si Si Si O O O O O O O O O O Hf Hf Hf Hf Hf O Hf O O Hf Hf O O O O O O O O Hf O O O Hf Hf O Hf O O Hf Hf O Hf O O Hf O O O O O O Hf O O Hf Hf Hf O O Hf Hf Hf O Hf O O O O O O O O O O O Mg O O O O Mg Mg Ge Mg O O O Mg Ge O Mg", "tags": "010000101011000010001100101101100111011101101010101010001111111000110110212121212221211122121222221122121221111222212111122112112111222211111221111111111111111111", "positions_angstrom": [[1.927, 1.31, 7.563], [6.752, 7.171, 11.708], [3.949, 4.829, 5.791], [0.362, 1.265, 5.442], [1.901, 1.433, 5.93], [4.692, 8.739, 5.307], [8.501, 5.445, 12.019], [2.369, 4.428, 5.921], [9.652, 1.239, 13.759], [0.579, 6.617, 7.365], [2.08, 8.599, 10.975], [8.968, 3.949, 12.57], [9.398, 4.539, 7.142], [5.057, 4.369, 7.992], [8.849, 8.543, 5.987], [2.846, 0.21, 5.415], [0.092, 10.107, 11.93], [0.757, 1.27, 8.679], [10.086, 7.746, 5.266], [2.122, 8.178, 5.786], [6.485, 0.401, 11.324], [9.661, 3.45, 17.017], [7.41, 8.107, 5.354], [7.438, 3.297, 8.368], [3.746, 0.867, 11.164], [5.612, 6.641, 6.601], [4.614, 7.937, 9.426], [3.573, 6.512, 11.672], [5.364, 5.053, 6.561], [2.638, 9.854, 16.341], [3.449, 1.279, 12.74], [6.166, 9.104, 7.425], [8.04, 3.655, 6.891], [2.109, 4.328, 11.232], [0.214, 5.017, 9.486], [8.684, 8.098, 9.197], [9.86, 1.13, 7.874], [0.515, 0.463, 13.273], [1.797, 1.436, 12.926], [0.943, 2.531, 9.625], [2.357, 2.89, 5.368], [7.515, 8.978, 9.98], [7.486, 5.992, 10.842], [6.804, 4.389, 6.08], [0.741, 3.849, 10.496], [1.598, 4.3, 7.377], [1.155, 5.929, 13.026], [5.981, 8.136, 6.118], [5.457, 2.562, 9.978], [1.528, 5.65, 5.167], [5.212, 1.056, 10.498], [9.491, 1.085, 6.287], [6.082, 3.776, 9.145], [8.904, 10.156, 5.835], [3.611, 9.394, 7.613], [0.962, 7.053, 5.848], [10.078, 3.445, 11.522], [10.074, 8.383, 9.99], [8.264, 6.56, 9.541], [1.03, 10.447, 9.508], [6.442, 4.891, 10.292], [6.684, 9.094, 11.428], [2.546, 5.376, 12.401], [8.875, 8.168, 7.561], [4.966, 9.235, 8.504], [0.256, 5.11, 7.88], [4.412, 2.556, 12.9], [1.094, 10.069, 16.001], [3.306, 9.262, 6.014], [0.694, 9.372, 10.622], [5.186, 0.13, 9.194], [8.444, 2.309, 6.067], [2.402, 6.636, 22.572], [2.156, 10.358, 18.963], [2.398, 1.387, 22.575], [5.026, 8.922, 11.78], [5.899, 9.076, 22.63], [6.426, 1.07, 14.2], [4.147, 1.426, 20.62], [5.041, 7.764, 14.416], [9.4, 5.265, 21.1], [4.15, 2.679, 22.205], [0.651, 7.928, 22.202], [5.515, 9.767, 14.346], [7.648, 7.929, 22.202], [0.407, 0.995, 16.424], [0.895, 8.375, 18.757], [9.668, 10.472, 19.032], [7.649, 1.429, 20.62], [0.65, 2.678, 22.203], [9.151, 2.068, 15.764], [2.4, 9.077, 22.634], [0.164, 6.679, 17.797], [0.651, 4.15, 20.814], [0.646, 1.428, 20.618], [2.4, 3.828, 22.632], [9.398, 6.633, 22.572], [7.647, 6.678, 20.618], [6.69, 2.755, 18.094], [5.93, 6.762, 15.951], [5.898, 6.635, 22.572], [9.4, 3.824, 22.626], [2.754, 7.989, 18.501], [2.402, 10.515, 21.106], [6.004, 3.303, 13.993], [5.899, 1.386, 22.575], [5.9, 5.265, 21.101], [5.84, 5.326, 18.996], [9.413, 4.821, 19.069], [7.569, 4.45, 18.355], [3.992, 9.833, 17.828], [7.649, 9.402, 20.814], [5.9, 10.515, 21.105], [9.4, 9.073, 22.626], [5.9, 3.827, 22.629], [5.891, 1.721, 16.581], [4.148, 6.676, 20.615], [9.719, 4.082, 14.024], [4.348, 5.593, 16.606], [7.959, 0.754, 16.741], [8.19, 8.372, 18.057], [4.149, 4.15, 20.815], [4.149, 7.927, 22.202], [7.521, 8.011, 15.364], [4.758, 3.031, 15.541], [7.65, 2.679, 22.203], [9.052, 7.377, 16.653], [7.777, 10.188, 18.432], [4.15, 9.4, 20.816], [2.461, 5.296, 18.921], [0.646, 4.557, 17.982], [4.107, 6.405, 18.455], [9.401, 10.515, 21.103], [0.654, 9.401, 20.816], [2.4, 5.264, 21.102], [7.649, 4.151, 20.813], [5.863, 10.276, 18.977], [9.71, 6.746, 14.714], [4.216, 1.388, 17.692], [7.653, 5.846, 16.88], [7.397, 2.999, 15.449], [9.4, 1.383, 22.575], [0.649, 6.676, 20.618], [3.854, 10.538, 13.682], [6.285, 5.343, 14.168], [3.532, 4.993, 13.594], [3.51, 2.566, 19.005], [5.127, 7.896, 17.468], [1.337, 4.856, 15.804], [7.692, 2.978, 12.605], [0.222, 8.944, 16.842], [0.715, 1.233, 18.534], [3.331, 4.396, 15.488], [0.314, 5.424, 14.502], [5.035, 6.361, 13.095], [0.864, 9.859, 14.396], [5.386, 10.192, 16.234], [7.462, 9.265, 12.866], [7.823, 0.92, 12.842], [3.726, 8.1, 10.927], [1.684, 2.914, 18.343], [8.068, 7.372, 13.597]]}, "run_times": ["melt and quench of 2 cells with the learned potential PET-MAD, 64 runs (162 atoms): 1,965 to 5,062 s each on 4 vCPUs (AMD EPYC, Intel Xeon).", "r²SCAN relaxation, 128 runs (162 atoms): 95 to 1,274 s each on 16 vCPUs (AMD EPYC, Intel Xeon).", "HSE06 single point, 3 runs (162 atoms): 422 to 584 s each on 16 vCPUs (AMD EPYC)."]}